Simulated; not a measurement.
{"formula": "PdSiS", "space_group": "Pca2_1", "property": "band gap", "method": {"name": "HSE06, without phonons or spin–orbit coupling, but for the values that name the coupling", "program": "dft", "known_error": "In our tests on nine compounds of Pd, Pt or Ir without moments, none an oxide, fluoride or chloride, HSE06 missed the measured gap by 0.3 eV on average, either way."}, "notes": ["HSE06's band edges were sought on its k-mesh, at points where the ground state's bands lie at or near their edges, and where its own levels pointed to a narrower gap. So a place that symmetry doesn't fix is usually taken from those bands, and is only rough.", "Coordinates of k are in the reciprocal axes of the conventional cell."], "structure": {"cell": {"a": 5.803, "b": 5.93, "c": 5.735}, "sites": [["Pd", "4a", 0.0128, 0.2396, 0], ["Si", "4a", 0.1024, 0.1325, 0.3948], ["S", "4a", 0.1123, 0.6414, 0.1029]], "relaxed_in": "r²SCAN", "starting_structure": "a calculated one from the Alexandria database"}, "values": {"band_gap_eV": 0.85, "gap_type": "indirect", "valence_top_at": "zone-boundary point k = (0.5, 0.5, 0)", "conduction_bottom_at": "near k = (0.37, 0.49, 0.34)", "least_direct_gap_eV": 1.27, "least_direct_gap_at": "near k = (0.37, 0.49, 0.34)", "band_gap_with_spin_orbit_eV": 0.84}, "ground_state": {"method": "r²SCAN", "program": "dft", "energy_above_hull_meV_per_atom": 154, "band_gap_eV": 0.61, "magnetic_order": "none"}, "notes_on_the_results": {"notes": ["The gap with spin–orbit coupling is HSE06's, less the 0.01 eV that the coupling takes from the gap in r²SCAN on this structure."]}, "run_times": {"this_property": ["HSE06 single point with band energies (12 atoms, 5×5×5 k-mesh, bands at 6 k-points): 27 s on 16 vCPUs (AMD EPYC).", "HSE06 single point (12 atoms, 5×5×5 k-mesh): 17 s on 16 vCPUs (AMD EPYC).", "r²SCAN+SOC single point with band energies (12 atoms, 96 k-points, with a search for the band edges over many further k-points): 36 s on 16 vCPUs (AMD EPYC).", "Together these used 21 vCPU-minutes.", "Of these, the runs added for a study of the band edges with spin–orbit coupling (methods run: r²SCAN+SOC) used 9.6 vCPU-minutes.", "A calculation may also rest on runs that weren't added for it."]}}